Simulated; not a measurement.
{"formula": "La3Sc5O12", "space_group": "Ia-3d", "property": "band gap", "method": {"name": "HSE06, without phonons or spin–orbit coupling, but for the values that name the coupling", "program": "dft", "known_error": "In our tests on crystals other than halides to which it gave 4 to 6 eV, HSE06 missed 14 measured band gaps by 0.4 eV on average, nearly always too narrow, and 28 edges of absorption by as much, either way."}, "structure": {"cell": {"a": 13.16}, "sites": [["La", "24c", 0.125, 0, 0.25], ["Sc", "16a", 0, 0, 0], ["Sc", "24d", 0.375, 0, 0.25], ["O", "96h", 0.0269, 0.0541, 0.6503]], "relaxed_in": "r²SCAN", "starting_structure": "a calculated one from the Alexandria database"}, "values": {"band_gap_eV": 5.22, "gap_type": "direct", "valence_top_at": "Γ", "conduction_bottom_at": "Γ", "least_direct_gap_eV": 5.22, "band_gap_with_spin_orbit_eV": 5.22}, "ground_state": {"method": "r²SCAN", "program": "dft", "energy_above_hull_meV_per_atom": 81, "band_gap_eV": 4.17, "magnetic_order": "none"}, "notes_on_the_results": {"notes": ["Spin–orbit coupling doesn't change the gap in r²SCAN on this structure, and so is taken not to change HSE06's."]}, "run_times": {"this_property": ["HSE06 single point (80 atoms, 2×2×2 k-mesh): 50 s on 32 vCPUs (AMD EPYC).", "r²SCAN+SOC single point with band energies (80 atoms, 2×2×2 k-mesh, with a search for the band edges over many further k-points): 83 s on 16 vCPUs (AMD EPYC).", "Together these used 49 vCPU-minutes.", "Of these, the runs added for a study of the band edges with spin–orbit coupling (methods run: r²SCAN+SOC) used 22 vCPU-minutes.", "A calculation may also rest on runs that weren't added for it."]}}